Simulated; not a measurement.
{"formula": "CsEr2Cu3Se5", "space_group": "Cmcm", "property": "phonon spectrum", "method": {"name": "harmonic phonons by finite displacements in r²SCAN", "program": "Our DFT code for the forces and phonopy 4.13 for the interpolation, with our own scripts for the force constants and sums", "known_error": "In our tests of r²SCAN, 11 of 136 crystals with a measured structure had an imaginary mode, and in 7 crystals whose lowest mode was at 20i to 73i cm⁻¹, VASP's lay within 9 cm⁻¹ of it."}, "notes": ["The force constants are from frozen waves at 6 distinct wavevectors, on a superlattice that is at least 8 Å across.", "The LO–TO splitting is from Born charges and ε∞ found by perturbation theory in our DFT code with r²SCAN.", "The optical frequencies at Γ are without the shift of the longitudinal modes.", "The zone's boundary is listed only where a wave doubles the cell.", "The dispersion's lines are in the reciprocal axes of the conventional cell, and run from Γ up to the wave that doubles the primitive cell. A point with * is interpolated, which is least sure for the lowest branches, and can make a real mode imaginary. At ζ = 0 the longitudinal modes have their shift for that direction. On a superlattice under 10 Å across, a low mode with * can be off by half or more, as one was in our test of HfVGe.", "A negative frequency is an imaginary one.", "Wavevectors q are in the reciprocal axes of the conventional cell. After ≡ comes the shortest equivalent one.", "Our tests of these vibrations against measurement had no crystal with a partly filled 4f shell in the core.", "The remaining notes are on the crystal's structure and ground state.", "Er is calculated as trivalent, with its 4f electrons held in the core, so their moment and levels are left out. Its PAW file is pslibrary's, regenerated with an added f projector that was set by agreement with VASP.", "r²SCAN puts Cu's and Ag's filled d levels too high, so such a compound's gap is typically 0.6 to 1.1 eV too narrow, and can close."], "caution": "Some of these results are doubtful; see the notes after them.", "structure": {"cell": {"a": 4.09, "b": 14.577, "c": 17.254}, "sites": [["Cs", "4c", 0, 0.0609, 0.25], ["Er", "8f", 0, 0.1932, 0.5919], ["Cu", "4c", 0, 0.344, 0.25], ["Cu", "8f", 0, 0.4184, 0.5316], ["Se", "4c", 0, 0.7628, 0.25], ["Se", "8f", 0, 0.1683, 0.0689], ["Se", "8f", 0, 0.4372, 0.1121]], "relaxed_in": "r²SCAN", "starting_structure": "a measured one from the Crystallography Open Database"}, "values": {"has_imaginary_modes": true, "most_imaginary_frequency_cm-1": -44, "most_imaginary_at": "q = (1, 0, 0) ≡ (0, 1, 0)", "highest_frequency_cm-1": 235, "optical_frequencies_at_gamma_cm-1": [-43, -31, 30, 34, 39, 44, 53, 53, 55, 57, 58, 62, 66, 67, 69, 73, 74, 75, 76, 76, 77, 78, 79, 83, 84, 93, 95, 95, 101, 103, 103, 110, 113, 136, 136, 137, 138, 143, 146, 146, 148, 152, 156, 160, 160, 160, 161, 162, 167, 167, 170, 171, 175, 176, 177, 179, 180, 182, 192, 193, 205, 232, 232], "highest_longitudinal_frequency_at_gamma_cm-1": 235, "frequencies_at_zone_boundary_cm-1": {"q = (1, 0, 0) ≡ (0, 1, 0)": [-44, -34, 35, 41, 41, 43, 49, 50, 51, 52, 55, 55, 57, 64, 64, 65, 65, 72, 72, 74, 75, 75, 78, 78, 80, 82, 89, 89, 90, 93, 94, 96, 101, 102, 102, 110, 137, 137, 139, 139, 142, 145, 147, 148, 150, 157, 157, 158, 159, 162, 162, 164, 167, 171, 171, 176, 177, 180, 184, 191, 191, 194, 199, 200, 232, 232], "q = (1, 0, 1/2) ≡ (0, 1, 1/2)": [-39, -39, 38, 38, 44, 44, 47, 47, 51, 51, 56, 56, 59, 59, 64, 64, 73, 73, 73, 73, 75, 75, 77, 77, 82, 82, 84, 84, 92, 92, 95, 95, 102, 102, 107, 107, 137, 137, 139, 139, 142, 142, 149, 149, 152, 152, 157, 157, 162, 162, 162, 162, 169, 169, 177, 177, 178, 178, 185, 185, 195, 195, 199, 199, 232, 232], "q = (1/2, 1/2, 0)": [-36, -26, 48, 54, 57, 59, 60, 60, 64, 65, 66, 67, 67, 68, 70, 71, 73, 75, 76, 80, 82, 84, 88, 89, 89, 90, 92, 92, 100, 101, 101, 102, 113, 113, 115, 116, 144, 144, 148, 149, 150, 151, 151, 153, 158, 158, 159, 159, 164, 167, 168, 168, 168, 172, 174, 176, 177, 180, 187, 189, 192, 194, 204, 204, 212, 212], "q = (0, 0, 1/2)": [-33, -33, 18, 18, 21, 21, 35, 35, 47, 47, 53, 53, 57, 57, 64, 64, 66, 66, 74, 74, 76, 76, 76, 76, 79, 79, 87, 87, 92, 92, 100, 100, 102, 102, 112, 112, 136, 136, 138, 138, 146, 146, 150, 150, 154, 154, 160, 160, 161, 161, 165, 165, 170, 170, 175, 175, 177, 177, 181, 181, 189, 189, 207, 207, 232, 232], "q = (1/2, 1/2, 1/2)": [-31, -31, 51, 51, 60, 60, 62, 62, 64, 64, 66, 66, 67, 67, 71, 71, 74, 74, 75, 75, 82, 82, 88, 88, 90, 90, 92, 92, 101, 101, 102, 102, 113, 113, 115, 115, 144, 144, 148, 148, 150, 150, 152, 152, 158, 158, 159, 159, 166, 166, 168, 168, 170, 170, 175, 175, 178, 178, 188, 188, 193, 193, 204, 204, 212, 212]}, "dispersion_cm-1": {"(ζ, 0, 0)": {"ζ = 0": [-43, -31, 0, 0, 0, 30, 34, 39, 44, 53, 53, 55, 57, 58, 62, 67, 67, 69, 73, 74, 75, 76, 76, 78, 78, 79, 83, 84, 93, 95, 95, 101, 103, 103, 110, 113, 136, 137, 138, 143, 146, 146, 148, 152, 153, 156, 160, 160, 161, 161, 167, 167, 170, 171, 175, 176, 177, 179, 179, 182, 187, 192, 193, 205, 232, 235], "ζ = 1/2*": [-36, -26, 50, 55, 57, 58, 59, 59, 62, 63, 65, 65, 68, 69, 72, 73, 73, 76, 76, 80, 81, 83, 87, 89, 90, 90, 92, 92, 100, 101, 101, 103, 112, 113, 115, 116, 143, 144, 148, 149, 151, 151, 152, 153, 157, 158, 160, 160, 164, 168, 168, 168, 169, 171, 174, 176, 177, 179, 187, 189, 192, 194, 203, 204, 212, 212], "ζ = 11/12*": [-44, -33, 39, 43, 44, 47, 48, 50, 51, 52, 55, 59, 62, 63, 64, 66, 69, 73, 73, 75, 76, 77, 78, 79, 82, 83, 89, 90, 91, 93, 95, 96, 100, 101, 103, 109, 138, 140, 140, 141, 143, 145, 147, 148, 150, 155, 158, 159, 162, 162, 164, 165, 168, 170, 171, 177, 177, 180, 182, 189, 190, 193, 197, 199, 232, 232], "ζ = 1": [-44, -34, 35, 41, 41, 43, 49, 50, 51, 52, 55, 55, 57, 64, 64, 65, 65, 72, 72, 74, 75, 75, 78, 78, 80, 82, 89, 89, 90, 93, 94, 96, 101, 102, 102, 110, 137, 137, 139, 139, 142, 145, 147, 148, 150, 157, 157, 158, 159, 162, 162, 164, 167, 171, 171, 176, 177, 180, 184, 191, 191, 194, 199, 200, 232, 232]}, "(0, ζ, 0)": {"ζ = 0": [-43, -31, 0, 0, 0, 30, 34, 39, 44, 53, 53, 55, 57, 58, 62, 66, 67, 69, 73, 74, 75, 76, 76, 77, 78, 79, 83, 84, 93, 95, 96, 101, 103, 108, 110, 113, 136, 136, 137, 138, 143, 146, 146, 148, 152, 160, 160, 160, 161, 161, 167, 167, 170, 171, 172, 175, 176, 177, 179, 182, 191, 193, 195, 205, 232, 232], "ζ = 1/2*": [-43, -33, 23, 25, 36, 37, 40, 44, 46, 52, 56, 57, 58, 58, 65, 67, 67, 68, 73, 73, 74, 75, 75, 76, 77, 83, 84, 88, 90, 94, 96, 101, 103, 104, 108, 110, 136, 137, 138, 138, 142, 146, 146, 148, 150, 158, 158, 159, 162, 162, 163, 167, 168, 171, 171, 176, 178, 178, 182, 186, 191, 193, 197, 202, 232, 232], "ζ = 1": [-44, -34, 35, 41, 41, 43, 49, 50, 51, 52, 55, 55, 57, 64, 64, 65, 65, 72, 72, 74, 75, 75, 78, 78, 80, 82, 89, 89, 90, 93, 94, 96, 101, 102, 102, 110, 137, 137, 139, 139, 142, 145, 147, 148, 150, 157, 157, 158, 159, 162, 162, 164, 167, 171, 171, 176, 177, 180, 184, 191, 191, 194, 199, 200, 232, 232]}, "(0, 0, ζ)": {"ζ = 0": [-36, -31, 0, 0, 0, 30, 34, 39, 44, 53, 53, 55, 57, 58, 62, 66, 67, 69, 73, 74, 75, 76, 77, 78, 79, 79, 83, 87, 93, 95, 95, 101, 103, 103, 110, 113, 136, 136, 137, 138, 143, 146, 148, 152, 156, 158, 160, 160, 160, 161, 161, 167, 170, 171, 174, 175, 177, 179, 179, 182, 185, 192, 205, 209, 232, 232], "ζ = 1/4*": [-35, -31, 9, 11, 18, 26, 29, 42, 48, 48, 50, 56, 56, 58, 62, 66, 67, 68, 74, 74, 75, 76, 77, 77, 77, 81, 86, 86, 92, 92, 97, 101, 102, 103, 111, 113, 136, 136, 137, 138, 144, 146, 149, 152, 155, 155, 160, 160, 161, 161, 163, 166, 170, 170, 175, 175, 177, 178, 180, 182, 186, 191, 206, 208, 232, 232], "ζ = 1/2": [-33, -33, 18, 18, 21, 21, 35, 35, 47, 47, 53, 53, 57, 57, 64, 64, 66, 66, 74, 74, 76, 76, 76, 76, 79, 79, 87, 87, 92, 92, 100, 100, 102, 102, 112, 112, 136, 136, 138, 138, 146, 146, 150, 150, 154, 154, 160, 160, 161, 161, 165, 165, 170, 170, 175, 175, 177, 177, 181, 181, 189, 189, 207, 207, 232, 232]}}, "density_of_states": {"bin_width_cm-1": 20, "percent_of_modes": [0, 2, 9, 18, 14, 8, 2, 14, 18, 8, 1, 2], "percent_imaginary": 3.0}, "mean_frequency_cm-1": null, "zero_point_energy_meV_per_atom": null, "vibrational_entropy_J_per_K_mol_atoms": null, "isochoric_heat_capacity_J_per_K_mol_atoms": null}, "ground_state": {"method": "r²SCAN", "program": "our DFT code", "energy_above_hull_meV_per_atom": 6, "magnetic_order_without_4f_moments": "none"}, "notes_on_the_results": {"notes": ["There are imaginary modes at 6 of the 6 wavevectors that were calculated. The lowest calculated mode is 44i cm⁻¹ at the zone-boundary point q = (1, 0, 0) ≡ (0, 1, 0). It has 95% of its kinetic energy on Cu, and moves the atoms mostly along c. Cu moves furthest. So the crystal would distort at 0 K, unless zero-point motion prevents it. Heat can make such a structure stable, which harmonic phonons can't show.", "The sums over the modes don't count as values, since they need every mode to be real. With every imaginary mode, which is 3.0% of all, taken as a real one of the same size, the sums over the zone give a mean frequency of 118 cm⁻¹, a zero-point energy of 21.9 meV per atom, and at 298 K an entropy of 42.4 and a heat capacity of 24.2 J/(K·mol of atoms). The lowest gap in the spectrum runs from 116 to 136 cm⁻¹."]}, "run_times": {"this_property": ["Our DFT code, r²SCAN single point, 95 runs: from 32 s (22 atoms, 64 k-points) to 6.0 min (44 atoms, 32 k-points) on 16 vCPUs, summing to 4.1 h.", "Our DFT code, r²SCAN DFPT permittivity and Born charges with their ground state (22 atoms, 40 k-points, 576-point k-mesh for the field's response in a reduced basis): 24 min on 32 vCPUs (Intel Xeon).", "phonopy, phonon spectrum and thermal properties from given force constants (22 atoms): 4 s on 4 vCPUs (AMD EPYC).", "phonopy, phonon density of states from given force constants (22 atoms): 2 s on 4 vCPUs (AMD EPYC).", "phonopy, phonon dispersion from given force constants (22 atoms): 2 s on 4 vCPUs (AMD EPYC).", "Together these used 78 vCPU-hours."]}}